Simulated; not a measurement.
{"guest": "Ru", "face": "NiSi₂(111)", "about": "Ru in place of Ni, from the face inwards. That bears on whether it gathers at the face of a growing film of NiSi2, or is buried in it. The face was cut from the crystal with a = 5.44 Å, with Si outermost.", "method": "Plane-wave PAW DFT in VASP 6.6.1, with its usual datasets at 450 eV. rev-vdW-DF2 made the structures, from the proposals of the learned potential PET-MAD. RPBE, BEEF-vdW and r²SCAN+rVV10 are single points on those, with all lengths scaled to each one's own lattice. The face is an ideal one, in a small cell with no other defect, and energies are electronic unless they say otherwise. The slab is Ni16Si32, 10.9 Å thick with its lowest 16 atoms held, in a cell of 0.51 nm² by 24.5 Å. Its k-mesh is 3×3 for structures and 5×5 for energies, which are extrapolated from a Gaussian smearing of 0.2 eV, and have a dipole correction. The slab's runs have no spin, and each state was tested for a magnet from one start in rev-vdW-DF2. Against rev-vdW-DF2's, lengths are +0.8% in RPBE, +0.3% in BEEF-vdW, -1.0% in r²SCAN+rVV10. The guest is counted from solid Ru, and the atom that it replaces from ferromagnetic solid Ni, which needn't be in equilibrium with this compound.", "search": "One Ni atom was replaced in each of 2 of its planes. At each site, PET-MAD relaxed 32 starts up to 1.5 Å off the site, and DFT the lowest one or two that stayed within 2.4 Å of it and left the other atoms on theirs. Any structure in which whole planes of the film had slid was set aside, even if lower, since these values are for the unfaulted film. The guest may be lower between the atoms, on top of the face, or where a neighbour has filled the site, none of which is sought here, and nor is any barrier.", "known_errors": ["Our check against measurements, mostly quoted ones, had only lone atoms in pure metals, with no halogen and only two on a lattice site. It added the interstitials' zero-point energies. For the deepest H's energy against the enthalpy of solution in the bulk, in 14 cases (H), rev-vdW-DF2 was off by a mean 0.11 eV (24% of their mean size), and by 21% in the changes between them, which met our mark. The first figure is 42% in RPBE, 52% in BEEF-vdW and 23% in r²SCAN+rVV10. For the face's state against the deepest, beside the enthalpy of segregation, in 15 cases (C, S, Si and H), rev-vdW-DF2 was off by a mean 0.29 eV (23% of their mean size), and by 56% in the changes between them, which missed our mark. The first figure is 25% in RPBE, 25% in BEEF-vdW and 30% in r²SCAN+rVV10. Those on a lattice site were off by 0.70 eV (50%) and 0.75 eV (79%), against measurements that we had marked beforehand as weak.", "In random samples, the differences between a case's states and tops moved by a mean 0.01 eV (1% of their mean size) and at most 0.10 eV, in 174 cases, with two more k-points each way in rev-vdW-DF2. Lone atoms' formation energies then moved by a mean 0.01 eV (1% of their mean size) and at most 0.14 eV, in 171 cases. The Bader charges' grid wasn't tested.", "Our DFT code, a second code with its own datasets, differed on the energies between states and tops by a mean 0.02 eV (1% of their mean size) and at most 0.14 eV, in 122 cases, and in r²SCAN+rVV10 by a mean 0.02 eV (1% of their mean size) and at most 0.15 eV, in 122 cases. It didn't repeat the formation energies.", "On lattice sites, a larger slab moved those differences in rev-vdW-DF2 by a mean 0.11 eV (13% of their mean size) and at most 0.53 eV, in 18 cases, and the formation energies by a mean 0.09 eV (5% of their mean size) and at most 0.59 eV, in 20 cases.", "Between the atoms, a larger slab moved those differences in rev-vdW-DF2 by a mean 0.08 eV (4% of their mean size) and at most 0.37 eV, in 9 cases, and the formation energies by a mean 0.05 eV (4% of their mean size) and at most 0.20 eV, in 9 cases.", "With three times the starts, on the same potential, 1 of 119 states and 1 of 15 tops were new or over 0.05 eV lower."], "sites": [{"site_under_the_outermost_atoms_Å": 0.7, "the_guest_lies": "in the site", "formation_energy_eV": {"rev-vdW-DF2": -0.05, "RPBE": -0.18, "BEEF-vdW": -0.14, "r²SCAN+rVV10": -0.15, "range": "0.13 eV, 100% of their mean size", "signs": "agree"}, "energy_over_that_at_3.8_Å_eV": {"rev-vdW-DF2": 0.21, "RPBE": 0.2, "BEEF-vdW": 0.22, "r²SCAN+rVV10": 0.2, "range": "0.02 eV, 10% of their mean size", "signs": "agree"}, "in_rev-vdW-DF2": {"move_off_the_site_Å": 0.1, "height_over_the_clean_face's_outermost_atoms_Å": -0.61, "nearest_neighbours_Å": {"Si": [2.37, 2.37, 2.37, 2.39, 2.42, 2.42, 2.42]}, "bader_charge_e": -1.36, "largest_move_of_a_film_atom_Å": 0.07, "it_and_its_neighbours_Å": "Ru 0.00 0.00 -0.61; Si 0.00 2.27 0.04; Si 1.97 -1.14 0.04; Si -1.97 -1.14 0.04; Si 0.00 0.00 -3.00; Si 0.00 -2.27 -1.45; Si -1.96 1.13 -1.45; Si 1.97 1.13 -1.45"}}, {"site_under_the_outermost_atoms_Å": 3.8, "the_guest_lies": "in the site", "formation_energy_eV": {"rev-vdW-DF2": -0.26, "RPBE": -0.38, "BEEF-vdW": -0.36, "r²SCAN+rVV10": -0.35, "range": "0.12 eV, 36% of their mean size", "signs": "agree"}, "in_rev-vdW-DF2": {"move_off_the_site_Å": 0.01, "height_over_the_clean_face's_outermost_atoms_Å": -3.8, "nearest_neighbours_Å": {"Si": [2.4, 2.4, 2.4, 2.4, 2.4, 2.4, 2.41, 2.45]}, "bader_charge_e": -1.44, "largest_move_of_a_film_atom_Å": 0.1, "it_and_its_neighbours_Å": "Ru 0.00 0.00 -3.80; Si -1.95 1.13 -4.61; Si 1.95 1.13 -4.61; Si 0.00 -2.26 -4.61; Si 0.00 2.25 -2.96; Si 1.95 -1.12 -2.96; Si -1.95 -1.12 -2.96; Si 0.00 0.00 -6.21; Si 0.00 0.00 -1.35"}}], "run_times": ["rev-vdW-DF2 single points on a crystal at several volumes in VASP, 3 runs (1 to 3 atoms): 356 to 471 s each on 16 vCPUs (AMD EPYC).", "RPBE single points on a crystal at several volumes in VASP, 3 runs (1 to 3 atoms): 41 to 51 s each on 16 vCPUs (AMD EPYC).", "BEEF-vdW single points on a crystal at several volumes in VASP, 3 runs (1 to 3 atoms): 380 to 430 s each on 16 vCPUs (AMD EPYC).", "r²SCAN+rVV10 single points on a crystal at several volumes in VASP, 3 runs (1 to 3 atoms): 106 to 172 s each on 16 vCPUs (AMD EPYC).", "a search with the learned potential PET-MAD, 3 runs (48 atoms): 31 to 61 s each on 16 vCPUs (AMD EPYC).", "rev-vdW-DF2 relaxation of a slab in VASP, with the learned potential PET-MAD choosing the steps, 4 runs (48 atoms): 324 to 428 s each on 16 vCPUs (AMD EPYC).", "rev-vdW-DF2 single point on a slab in VASP, with Bader's charges by critic2, 3 runs (48 atoms): 316 to 406 s each on 16 vCPUs (AMD EPYC, Intel Xeon).", "RPBE, BEEF-vdW and r²SCAN+rVV10 single points on a slab in VASP, 3 runs (48 atoms): 1,155 to 1,618 s each on 16 vCPUs (AMD EPYC).", "rev-vdW-DF2 test for spin in VASP, 3 runs (48 atoms): 581 to 870 s each on 16 vCPUs (AMD EPYC)."]}